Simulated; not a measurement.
{"what": "Modifying a surface, as before an etch: added HF, on bare hexagonal La₂O₃(0001)", "coverage": "2 HF molecules in the cell, which is 1.7 per nm², or 2/9 for each (1×1) cell of the unreconstructed face", "series": "The coverage changes, through 1, 2, 4, 7, 9 and 14 in the cell.", "method": "Plane-wave PAW DFT in our DFT code, with a smooth cutoff centred on 570 eV, a Γ-centred 2×2 mesh, a dipole correction, and Gaussian smearing of 0.02 eV, extrapolated to zero. Slabs and gases were relaxed in r²SCAN+rVV10. RPBE, rev-vdW-DF2 and HSE06 are single points on the r²SCAN+rVV10 structures and lattice, and of those only rev-vdW-DF2 has dispersion. The cell keeps the untreated lattice, so a modified layer can be strained. Energies have no zero-point, thermal or spin–orbit terms, and none is a barrier. Each slab's energy had a search for lower electronic states, spin-polarised ones included (a lighter one in HSE06). Each gas is the lowest of a few shapes, in each functional's own lowest spin, which needn't be the measured ground state.", "starting_surface": "La₃₆O₅₄, over 120.3 Å². The slab was cut from the bulk crystal, with 2 layers of five planes, of which the lowest is held. Its back is bare and relaxed.", "search": "Basin hopping with short anneals, on the learned potentials PET-MAD-XS and PET-MAD-S (1.6), which have no spin, tried 4,657 structures, with the added atoms on the surface, in its bonds and beneath it. From the lowest, 200 more were tried on another learned potential. The lowest structures at a neighbouring coverage (after a further search) and with other added elements were also tried here, first on a learned potential. The surface's own atoms could move, but none was added or lost. A structure didn't count if a molecule had come off (but for a hydride that hydrogen bonds hold), if two like added atoms had bonded, if one lay among the held atoms, or if it stood over 6 Å above the starting top. DFT calculated 20 of them and relaxed 19, with PET-MAD-S choosing the optimiser's steps. The lowest in this cell needn't be the real surface's form, nor one that it can reach.", "known_errors": "This surface's values haven't been checked against measurements. On elemental metals, r²SCAN+rVV10 overbound 14 measured adatoms by a mean 12% of their bonds (0.41 eV), and RPBE erred by 5%. Against nine measured enthalpies of reactions among main-group gases, the bare electronic energies were off by a mean 2% (0.16 eV) in r²SCAN+rVV10, 8% in RPBE, 5% in rev-vdW-DF2 and 2% in HSE06. Against four of tungsten's fluorides, which also lack spin–orbit coupling, r²SCAN+rVV10 overbound by a mean 7% (0.9 eV). Removal energies haven't been checked against measurements, and aren't etch rates. They can jump by several eV between coverages, with how well the hole heals. Of about 1,600 whose remaining atoms another calculation also reached, a fifth were over 10% lower with the rest in its lowest known form. RPBE's removal energies can be far below the others'. In one test each on Si, TiN and HfO₂, relaxing the slabs in RPBE at its own volume raised them by 1, 5 and 19% (up to 0.65 eV), which closed under a fifth of that difference. A second search, twice as hard and from another seed, ended over 0.05 eV a cell above or below the first in 3 of 78 plain overlayers, and in 33 of 76 rebuilt layers. Those 33 differed by a median 3% of the mean reaction energy (0.04 eV), and four by over 10%. On the same structures and one k-point, VASP differed from our DFT code by a mean 0.7% in both 173 reaction energies (0.01 eV) and 100 removal energies (0.03 eV). Lower structures can still have been missed. A rebuilt layer's shift of levels depends on the structure that its search ended in, which all the methods share. In 76 such layers a second search moved it by a mean 22% (0.24 eV) in r²SCAN+rVV10, and by up to 2 eV, with a change of sign. It moved 78 plain overlayers' shifts by a mean 4%, and seven of those by 0.05 to 0.5 eV.", "lowest_structure_in_r²SCAN+rVV10": "Back bonds broken in the cell: 4. Added atoms that lie beneath a neighbour, other than H on N, O or a halogen: 1. Still whole: 0 of the 2 HF. New bonds among the surface's own atoms: 1 La–O. A structure with no broken back bond, and no added atom beneath a neighbour, is within 0.01 eV for each added atom, which is too near to rank.", "reaction_energies_eV (negative is downhill)": [{"reaction": "HF(g) → HF(surface, split or whole)", "mean_from_the_starting_surface": {"r²SCAN+rVV10": -1.9, "RPBE": -1.32, "rev-vdW-DF2": -1.66, "HSE06": -1.72}, "methods_on_its_sign": "they agree", "mean_from_1_to_2_in_the_cell": {"r²SCAN+rVV10": -2.1, "RPBE": -1.42, "rev-vdW-DF2": -1.82, "HSE06": -1.86}}], "taking_off_an_atom": {"about": "The energy to take one atom of the surface into the gas, alone or with ligands from within 5 Å. PET-MAD-S ranked up to 12 unlike atoms that have enough within that reach, mostly with only their own and the nearest others, and DFT relaxed what the easiest of those left behind. That had no further search, so each value is an upper bound on its reaction's energy in this cell. A lone atom was taken from a modified site. Bonds and moves are net changes, since a like atom can drop into the hole. Only these products were tried.", "from_this_surface": [{"leaves_as": "H₂O(g)", "its_unpaired_electrons_in_r²SCAN+rVV10": 0, "energy_eV": {"r²SCAN+rVV10": 1.41, "RPBE": 0.85, "rev-vdW-DF2": 1.24, "HSE06": 1.21}, "methods_on_the_sign": "they agree", "bonds_cut": {"La–O": 2, "O–H": 1}, "its_ligands": "It had 1 of its 2 ligands, and took 1 from other atoms.", "atoms_tried": 6, "largest_move_of_the_rest_Å": 0.51}]}, "the_modified_layer": {"about": "All in r²SCAN+rVV10, as means over each group. For the surface's own atoms, two numbers are the values before and after the modification. Bonds are judged by distance. A back bond joins two of the starting surface's atoms, other than H and terminal groups, and counts as broken once it's 25% longer or another atom has gone into it. ICOHP (more negative for a stronger covalent bond, and not a bond energy) and the bond order ICOBI come from our DFT code's own, still provisional projection, and compare only between bonds of the same elements. Bader's charges are left out where their basins are in doubt. Löwdin's depend on the projection, and show only trends. An H on an anion can lie near enough to La to count as bonded to it, here and in the removals, which is only a contact.", "added_atoms": [{"atoms": "1 F, bonded to 3 La, with at least one of those over 0.6 Å above it", "height_over_those_Å": 0.38, "Bader_charge_e": -0.85, "Löwdin_charge_e": -0.46, "F–La": {"length_Å": 2.572, "ICOHP_eV": -2.05, "ICOBI": 0.22}}, {"atoms": "1 F, bonded to 3 La", "height_over_those_Å": 1.29, "Bader_charge_e": -0.82, "Löwdin_charge_e": -0.49, "F–La": {"length_Å": 2.581, "range_Å": [2.44, 2.83], "ICOHP_eV": -2.32, "ICOBI": 0.27}}, {"atoms": "2 H, bonded to 1 O", "height_over_those_Å": 0.83, "Bader_charge_e": 0.55, "Löwdin_charge_e": 0.38, "H–O": {"length_Å": 0.962, "ICOHP_eV": -9.46, "ICOBI": 0.83}}], "lowest_and_highest_added_atom_over_the_starting_top_Å": [-2.19, 1.8], "mean_distance_to_the_nearest_like_added_atom_Å": {"H": 4.47, "F": 5.05}, "the_surface's_atoms": [{"atoms": "6 La, bonded to 1 F of the added atoms", "rise_Å": 0.09, "Bader_charge_e": [2.08, 2.12], "change_of_Löwdin_charge_e": 0.04, "back_bonds_an_atom": {"before": 6.3, "kept": 5.7, "broken": 0.7, "new": {"O": 0.2}}, "kept_back_bonds": {"to": "O", "length_Å": [2.519, 2.541], "ICOHP_eV": [-3.25, -3.17], "ICOBI": [0.483, 0.468]}}, {"atoms": "2 O, bonded to 1 H of the added atoms", "rise_Å": 0.76, "Bader_charge_e": [-1.38, -1.3], "change_of_Löwdin_charge_e": -0.04, "back_bonds_an_atom": {"before": 3.0, "kept": 2.5, "broken": 0.5}, "kept_back_bonds": {"to": "La", "length_Å": [2.348, 2.514], "ICOHP_eV": [-4.56, -3.05], "ICOBI": [0.678, 0.414]}}], "broken_back_bonds_in_the_cell": 4}, "levels_eV": {"about": "The edges are the highest filled and lowest empty levels on the mesh, from the vacuum over the top face. The whole slab's are often states of its untreated back, so the upper half's take only levels with a third or more of their weight above about the starting slab's middle, and can jump by 1 eV or more as a level crosses that share. They are a thin slab's, which may be surface states, and aren't the bulk's ionisation energy or electron affinity.", "edges": {"r²SCAN+rVV10": {"before": {"whole_slab": [-5.77, -1.34], "upper_half": [-5.77, -1.35]}, "after": {"whole_slab": [-5.62, -1.3], "upper_half": [-5.62, -1.3]}}, "HSE06": {"before": {"whole_slab": [-6.39, -1.05], "upper_half": [-6.39, -1.05]}, "after": {"whole_slab": [-6.25, -1.04], "upper_half": [-6.25, -1.04]}}}, "rise_of_the_vacuum_level_over_the_held_atoms'_potential": {"r²SCAN+rVV10": -0.08, "RPBE": -0.07, "rev-vdW-DF2": -0.09, "HSE06": -0.06}}, "other_structures": {"others_that_r²SCAN+rVV10_relaxed_to_within_0.01_to_0.2_eV_a_cell": 10, "some_with_other_sites_or_bonds (which needn't be the next lowest)": [{"r²SCAN+rVV10_energy_above_this_one_eV_a_cell": 0.0, "added_atoms": "2 F bonded to 2 La; 2 H bonded to 1 O. Broken bonds of the surface's own: 0. New ones: 1."}, {"r²SCAN+rVV10_energy_above_this_one_eV_a_cell": 0.0, "added_atoms": "2 H bonded to 1 O; 1 F bonded to 2 La; 1 F bonded to 3 La, with at least one of those over 0.6 Å above it. Broken bonds of the surface's own: 4. New ones: 3."}]}, "structure": {"about": "Relaxed in r²SCAN+rVV10, in Cartesian Å, and without its 45 deepest atoms.", "cell": [[11.786, 0.0, 0.0], [-5.893, 10.207, 0.0], [0.0, 0.0, 30.0]], "added": ["H 3.79 6.82 14.07", "H 3.84 2.37 13.64", "F 1.96 3.70 13.10", "F -0.36 7.01 10.08"], "others": ["O 3.27 6.53 13.32", "O 4.11 2.18 12.74", "O -3.96 9.10 12.36", "O 7.85 2.26 12.32", "O -1.92 5.69 12.32", "O -0.14 2.14 12.29", "O 0.01 9.01 12.29", "O 5.95 5.61 12.28", "O 3.98 9.18 12.26", "La 3.81 4.69 11.86", "La -0.03 4.38 11.80", "La 1.89 1.19 11.79", "La -2.05 7.98 11.78", "La 2.07 7.99 11.78", "La 5.86 7.91 11.75", "La 7.88 4.52 11.70", "La 5.98 1.08 11.64", "La 9.76 1.14 11.57", "O 1.76 5.74 11.16", "O 3.94 0.08 10.24", "O 7.79 0.02 10.21", "O -1.97 3.45 10.21", "O 5.87 3.27 10.19", "O 2.02 3.01 10.19", "O -3.90 6.82 10.18", "O 4.17 6.92 10.16", "O -5.83 10.20 10.11", "La 2.00 5.65 8.73", "La 5.88 5.69 8.72", "La 3.91 2.25 8.71", "La -3.95 9.08 8.69", "La 3.97 9.05 8.69", "La 0.04 2.23 8.69", "La -2.02 5.66 8.68", "La 7.83 2.27 8.67", "La -0.02 9.12 8.65", "O 0.01 4.56 8.12", "O 1.94 7.92 8.11", "O 9.81 1.13 8.07", "O 3.92 4.55 8.07", "O 7.84 4.53 8.03", "O -1.97 7.95 8.01", "O 5.90 1.12 8.00", "O 5.91 7.93 7.99", "O 1.97 1.10 7.96"]}, "run_times": ["r²SCAN+rVV10 relaxation of the starting surface in our DFT code, with other functionals' single points (90 atoms): 2,592 s on 16 vCPUs (Intel Xeon).", "r²SCAN+rVV10 relaxations of a gas in our DFT code, with other functionals' single points, 2 runs (2 to 3 atoms): 800 to 1,851 s each on 8 vCPUs (AMD EPYC).", "relaxations with the treatment undone, on the learned potential PET-MAD-S (1.6): 26 s on 16 vCPUs (AMD EPYC).", "HSE06 single points in our DFT code, from r²SCAN+rVV10's states, 2 runs (90 to 94 atoms): 48 to 75 s each on one H100.", "basin hopping on the learned potentials PET-MAD-XS and PET-MAD-S (1.6), 3 runs (94 atoms): 868 to 982 s each on 16 vCPUs (AMD EPYC, Intel Xeon).", "random changes to structures, with no calculation: 5 s on 4 vCPUs (Intel Xeon).", "relaxations with a learned potential, and not DFT, 4 runs (94 atoms): 2 to 32 s each on one shared H100.", "r²SCAN+rVV10 relaxations of a coverage's candidates in our DFT code, with other functionals' single points (94 atoms): 3,924 s on 16 vCPUs (AMD EPYC).", "r²SCAN+rVV10 relaxations of the surfaces that products leave behind, in our DFT code, with other functionals' single points (91 atoms): 1,335 s on 16 vCPUs (Intel Xeon)."]}